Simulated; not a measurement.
{"formula": "SrAu2Ge2", "space_group": "I4/mmm", "property": "a calculation that gave no result", "of": {"calculation": "a search for hops in a learned potential", "settings": {"ion": "Au", "by": "vacancy"}}, "method": {"name": "a search for hops in a learned potential, for the crystal as relaxed in r²SCAN", "program": "UPET 0.3.1, and the DFT code"}, "structure": {"cell": {"a": 4.549, "c": 10.365}, "sites": [["Sr", "2a", 0, 0, 0], ["Au", "4d", 0, 0.5, 0.25], ["Ge", "4e", 0, 0, 0.3789]], "relaxed_in": "r²SCAN", "starting_structure": "a measured one from the Crystallography Open Database"}, "ground_state": {"method": "r²SCAN", "program": "dft", "energy_above_hull_meV_per_atom": 0, "magnetic_order": "none"}, "notes_on_the_results": {"notes": ["No barrier is given for Au by vacancies, since the lowest path that was found between Au's own sites needs a hop of 3.22 Å, while Ge's lie 2.64 Å from them, so that a cycle of jumps through those, which isn't tried, may be lower. So DFT had no sound path to calculate. The search ran in the learned potential PET-MAD, in a supercell of 45 atoms that repeats every 10.4 Å, with the crystal's lattice held. The vacancy and its saddles were then relaxed again in a cell of 270 atoms (18.3 Å), whose energies are given. Energies are counted from the vacancy's lowest form. The hops are one of 3.22 Å along ⟨110⟩, with its saddle at 0.74 eV; one of 5.18 Å along c, at 1.68 eV; one of 6.10 Å along ⟨111⟩, at 2.30 eV in the smaller cell; one of 4.55 Å along a, at 2.57 eV. A saddle that is given only for the smaller cell couldn't be followed into the larger. As the potential relaxes them, without DFT, the hops that it followed to a saddle cross the crystal in the ab plane at 0.74 eV, which fails a check and may be far off. That figure doesn't count as a value. Every barrier, place, length and energy here, but the perfect crystal's, comes from structures that the learned potential relaxed and DFT didn't. Within one search, any second potential only recalculates the energies, with no atom moved, and its figures aren't given here."]}, "run_times": {"this_calculation": ["The learned potential PET-MAD, relaxations and nudged elastic bands for a vacancy's hops, then single points of the smaller cell in PET-OMat (44 atoms, at least 4 paths, minima and saddles relaxed again with 269 atoms): 5.3 min on 16 vCPUs (AMD EPYC)."]}}